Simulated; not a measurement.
{"material": "amorphous Nb₀.₉Al₀.₁O₂.₄ on GaN", "family": "amorphous insulators on GaN and silicon carbide", "design": {"channel": "GaN", "host": "Nb", "guest": "Al", "share": 0.1, "nitrogen": 0}, "what": "one cell of amorphous Nb₀.₉Al₀.₁O₂.₄", "formula": "Al3Nb27O72", "method": "Quenched from the melt with the learned potential PET-MAD, which also gave the vibrations, and relaxed with its cell in r²SCAN (our DFT code). The gap with vibrations is from one snapshot, so its difference from the gap at rest is noisy. A gap is at Γ. It passes over one filled level for every 20 anions, and up to as many empty ones that are spread over fewer than ten atoms. Our DFT code is version 0.2.0, and VASP is version 6.6.1, in our patched build r10. PET-MAD gives forces in two ways, as the gradient of its energy and by a quicker direct prediction, which needn't agree with it. This cell was quenched with the gradient, and the glasses in the method's own check against measurements with the direct forces. The optical permittivity is from r²SCAN in VASP.", "check_against_measurements": {"summary": "Barriers for holes were compared with 18 photoemission values from three groups, mostly of simple oxides on GaN. A change of insulator within one group's values was 0.63 eV off, against 1.03 eV for predicting no change, but among the metal oxides alone it was hardly better than predicting no change. Barriers for electrons failed the same check (1.6 eV off, no better than no change), and oxynitrides, the interface's own dipole and the other properties are unchecked.", "properties": {"barrier for holes": {"bar": "missed, with an error in a change of 0.63 eV, where 0.5 was allowed and predicting no change gives 1.03", "least_change_taken_as_resolved": "0.65 eV"}}, "failed": {"barrier for electrons": "an error in a change of 1.63 eV, against a bar of 0.50 and 1.60 for predicting no change"}}, "known_limit": "Against 12 measured cases on GaN and SiC, ten of this method's conduction edges were within about 0.8 eV, as often high as low. MgO's was about 3 eV too low, and that of an oxide of Al and Ti 1.5 eV too high. So a change in the barrier for electrons between insulators was no better than predicting none.", "caveats": ["By our own rule, a cell is partly crystallised if its cations' strongest Bragg peak is over half a perfect crystal's. Glassy ones have 0.15 to 0.4 of it, and some lie between.", "The hybrid's gaps of these glasses can miss those of real films by about 2 eV either way. Silica's is 9.9 eV against a measured 8.9 (Afanas'ev and Stesmans, 2000), and MgO's barriers on GaN are 2.3 eV for holes and 0.1 for electrons, against a measured 1.2 and 2.8 (Supardan and colleagues, 2019)."], "quench_ps": 14.1, "partly_crystallised": false, "density_g_cm3": 3.705, "optical_permittivity_zz": 3.884, "gap_ev": {"r2scan": 3.52, "hse06": 4.537, "dielectric_dependent_pbe0": 5.367, "dielectric_dependent_pbe0_with_vibrations": 5.019}, "cations": {"Al": {"anions_around": 4.0, "median_bond_angstrom": 1.756}, "Nb": {"anions_around": 5.148, "median_bond_angstrom": 1.925}}, "largest_force_left_ev_angstrom": 0.042, "structure_from_learned_potential": {"lattice_angstrom": [[11.927, 0.0, 0.0], [0.0, 11.927, 0.0], [0.0, 0.0, 11.927]], "sites_fractional": [["Al", 0.3208, 0.3132, 0.9523], ["Nb", 0.488, 0.9549, 0.4949], ["O", 0.0946, 0.2334, 0.4898], ["O", 0.112, 0.8659, 0.7491], ["Nb", 0.2087, 0.9452, 0.6513], ["O", 0.8838, 0.2627, 0.5798], ["O", 0.639, 0.3268, 0.7124], ["Nb", 0.2825, 0.7281, 0.0946], ["O", 0.8005, 0.7986, 0.259], ["O", 0.5344, 0.6437, 0.265], ["Al", 0.8196, 0.362, 0.4901], ["O", 0.9648, 0.4927, 0.0697], ["O", 0.6183, 0.202, 0.1101], ["O", 0.2437, 0.3274, 0.0756], ["Nb", 0.9644, 0.8161, 0.8044], ["Nb", 0.8914, 0.5815, 0.6625], ["O", 0.3586, 0.4788, 0.2047], ["O", 0.0382, 0.5362, 0.6697], ["O", 0.2825, 0.5713, 0.8019], ["O", 0.4457, 0.5056, 0.4103], ["Nb", 0.5625, 0.248, 0.5744], ["O", 0.7765, 0.0082, 0.0177], ["O", 0.6629, 0.4104, 0.9585], ["O", 0.8401, 0.5031, 0.5403], ["O", 0.5287, 0.2218, 0.3264], ["O", 0.3154, 0.9885, 0.7688], ["O", 0.5851, 0.8054, 0.8207], ["O", 0.4407, 0.9985, 0.3257], ["Nb", 0.6753, 0.3446, 0.1054], ["O", 0.7459, 0.0324, 0.816], ["Nb", 0.7575, 0.9161, 0.1508], ["Nb", 0.3046, 0.4619, 0.4654], ["O", 0.2579, 0.4443, 0.6137], ["Nb", 0.7362, 0.368, 0.8234], ["Nb", 0.1673, 0.451, 0.7519], ["O", 0.7341, 0.669, 0.6844], ["O", 0.3778, 0.1825, 0.926], ["O", 0.2427, 0.1314, 0.317], ["O", 0.1669, 0.0276, 0.1271], ["Nb", 0.0544, 0.5975, 0.0029], ["Nb", 0.6789, 0.9044, 0.9002], ["O", 0.1607, 0.7489, 0.0082], ["O", 0.9585, 0.1457, 0.0251], ["O", 0.8335, 0.4838, 0.7798], ["Nb", 0.0158, 0.2044, 0.6344], ["O", 0.9259, 0.9401, 0.1612], ["O", 0.5857, 0.8481, 0.3993], ["O", 0.043, 0.7437, 0.3653], ["O", 0.5631, 0.0902, 0.5161], ["O", 0.5212, 0.5947, 0.7741], ["Nb", 0.5154, 0.7121, 0.4037], ["O", 0.0792, 0.5175, 0.2557], ["Nb", 0.0167, 0.0623, 0.1413], ["Nb", 0.8751, 0.0848, 0.8879], ["O", 0.2478, 0.6991, 0.2418], ["O", 0.821, 0.3464, 0.1514], ["Nb", 0.434, 0.0798, 0.827], ["O", 0.3998, 0.1043, 0.1469], ["O", 0.2315, 0.3688, 0.3551], ["Nb", 0.2021, 0.7608, 0.3981], ["O", 0.5417, 0.0035, 0.9078], ["O", 0.5393, 0.8589, 0.6123], ["O", 0.6791, 0.3165, 0.4937], ["O", 0.2427, 0.3454, 0.8336], ["O", 0.2328, 0.5954, 0.4434], ["O", 0.6686, 0.0108, 0.2329], ["O", 0.8046, 0.8278, 0.8411], ["Nb", 0.9272, 0.705, 0.2621], ["O", 0.9522, 0.1207, 0.752], ["Nb", 0.1276, 0.2252, 0.341], ["O", 0.3754, 0.7704, 0.4276], ["O", 0.9669, 0.9566, 0.8937], ["O", 0.2224, 0.9023, 0.3262], ["O", 0.0773, 0.3184, 0.213], ["O", 0.8616, 0.5642, 0.2786], ["O", 0.3461, 0.9778, 0.5499], ["O", 0.0869, 0.5042, 0.8808], ["O", 0.404, 0.6653, 0.0028], ["O", 0.9333, 0.7407, 0.6661], ["O", 0.0107, 0.126, 0.2852], ["Nb", 0.5923, 0.7132, 0.686], ["Nb", 0.9463, 0.4303, 0.2344], ["Al", 0.4875, 0.5049, 0.2667], ["O", 0.9787, 0.7053, 0.1219], ["O", 0.4385, 0.3187, 0.5382], ["O", 0.5596, 0.647, 0.5407], ["O", 0.1852, 0.8246, 0.5411], ["O", 0.9792, 0.6918, 0.8903], ["O", 0.0725, 0.3201, 0.7109], ["O", 0.4992, 0.1581, 0.7138], ["Nb", 0.5342, 0.1137, 0.2312], ["Nb", 0.4109, 0.564, 0.8825], ["O", 0.6712, 0.8316, 0.0504], ["O", 0.2002, 0.5551, 0.0708], ["Nb", 0.2122, 0.436, 0.182], ["O", 0.8146, 0.2501, 0.876], ["Nb", 0.3031, 0.9976, 0.2231], ["O", 0.4222, 0.4233, 0.9432], ["O", 0.3392, 0.8745, 0.1252], ["O", 0.5937, 0.4287, 0.2023], ["O", 0.1212, 0.0642, 0.6189], ["O", 0.9015, 0.3598, 0.3665]]}, "structure_after_r2scan": {"lattice_angstrom": [[11.758, -0.013, -0.015], [-0.013, 11.95, 0.006], [-0.015, 0.006, 11.932]], "sites_fractional": [["Al", 0.3183, 0.3135, 0.9475], ["Nb", 0.4872, 0.9571, 0.4952], ["O", 0.1013, 0.2338, 0.4931], ["O", 0.1118, 0.8563, 0.7456], ["Nb", 0.2032, 0.9413, 0.6466], ["O", 0.8794, 0.2507, 0.5736], ["O", 0.6343, 0.3258, 0.7117], ["Nb", 0.2873, 0.7282, 0.0931], ["O", 0.782, 0.7926, 0.2553], ["O", 0.5375, 0.6507, 0.261], ["Al", 0.8197, 0.3599, 0.4911], ["O", 0.9698, 0.4942, 0.0748], ["O", 0.6174, 0.2118, 0.1125], ["O", 0.2447, 0.328, 0.073], ["Nb", 0.9621, 0.8102, 0.8014], ["Nb", 0.8887, 0.5778, 0.6691], ["O", 0.369, 0.4747, 0.2064], ["O", 0.0414, 0.5465, 0.6739], ["O", 0.2758, 0.575, 0.8106], ["O", 0.454, 0.5161, 0.413], ["Nb", 0.5576, 0.2515, 0.573], ["O", 0.7764, 0.0025, 0.0202], ["O", 0.6617, 0.4215, 0.9585], ["O", 0.8398, 0.4975, 0.5475], ["O", 0.5153, 0.2325, 0.3243], ["O", 0.3068, 0.9891, 0.766], ["O", 0.5834, 0.8041, 0.8165], ["O", 0.4412, 0.003, 0.3267], ["Nb", 0.6808, 0.3515, 0.1041], ["O", 0.7518, 0.0255, 0.8155], ["Nb", 0.7451, 0.916, 0.1539], ["Nb", 0.3156, 0.458, 0.468], ["O", 0.2642, 0.456, 0.6157], ["Nb", 0.7313, 0.3645, 0.8267], ["Nb", 0.1657, 0.4528, 0.7496], ["O", 0.7327, 0.6547, 0.7073], ["O", 0.3741, 0.1815, 0.9246], ["O", 0.2437, 0.1293, 0.3174], ["O", 0.1618, 0.0202, 0.1339], ["Nb", 0.0594, 0.5954, 0.0005], ["Nb", 0.6758, 0.9025, 0.9021], ["O", 0.1609, 0.7458, 0.0075], ["O", 0.9573, 0.1369, 0.0339], ["O", 0.8416, 0.4684, 0.7817], ["Nb", 0.0144, 0.2031, 0.6333], ["O", 0.9196, 0.9301, 0.1748], ["O", 0.5879, 0.8578, 0.3957], ["O", 0.0449, 0.7472, 0.3534], ["O", 0.5608, 0.0956, 0.5155], ["O", 0.5081, 0.5949, 0.7587], ["Nb", 0.5243, 0.7178, 0.4009], ["O", 0.0913, 0.5153, 0.2569], ["Nb", 0.0116, 0.0543, 0.1526], ["Nb", 0.8778, 0.0834, 0.8925], ["O", 0.2563, 0.6967, 0.2406], ["O", 0.828, 0.3475, 0.1513], ["Nb", 0.4268, 0.0811, 0.8221], ["O", 0.3995, 0.1034, 0.1445], ["O", 0.2407, 0.3664, 0.3575], ["Nb", 0.2046, 0.7496, 0.3978], ["O", 0.5406, 0.0053, 0.8967], ["O", 0.5389, 0.8602, 0.6094], ["O", 0.6757, 0.3181, 0.4928], ["O", 0.2411, 0.3425, 0.8268], ["O", 0.2363, 0.5921, 0.4407], ["O", 0.6662, 0.0192, 0.2353], ["O", 0.8035, 0.8209, 0.8537], ["Nb", 0.9228, 0.7164, 0.252], ["O", 0.96, 0.1443, 0.7698], ["Nb", 0.1305, 0.2255, 0.344], ["O", 0.3804, 0.7666, 0.433], ["O", 0.9678, 0.9551, 0.8849], ["O", 0.2308, 0.8951, 0.3258], ["O", 0.0809, 0.3175, 0.2155], ["O", 0.8728, 0.5713, 0.2771], ["O", 0.3411, 0.9778, 0.548], ["O", 0.0847, 0.494, 0.8842], ["O", 0.4102, 0.667, 0.0013], ["O", 0.9224, 0.7416, 0.6639], ["O", 0.0088, 0.1258, 0.2922], ["Nb", 0.5936, 0.7103, 0.6854], ["Nb", 0.9527, 0.4324, 0.2363], ["Al", 0.4965, 0.5101, 0.2691], ["O", 0.9701, 0.7058, 0.1106], ["O", 0.4325, 0.3268, 0.5346], ["O", 0.5898, 0.6566, 0.532], ["O", 0.1836, 0.819, 0.5376], ["O", 0.9814, 0.6819, 0.8801], ["O", 0.0708, 0.3295, 0.6934], ["O", 0.487, 0.1626, 0.7084], ["Nb", 0.5306, 0.1236, 0.231], ["Nb", 0.4104, 0.5656, 0.8815], ["O", 0.6522, 0.8366, 0.053], ["O", 0.2072, 0.5542, 0.0699], ["Nb", 0.22, 0.4348, 0.1828], ["O", 0.7955, 0.2434, 0.8897], ["Nb", 0.3042, 0.9939, 0.2269], ["O", 0.4209, 0.4236, 0.9376], ["O", 0.3417, 0.8738, 0.1244], ["O", 0.6068, 0.4355, 0.2074], ["O", 0.1054, 0.055, 0.6162], ["O", 0.9034, 0.3643, 0.3689]]}, "run_times": ["r²SCAN and HSE06 on the channel's crystal in our DFT code (4 atoms): 11 s on 16 vCPUs (Intel Xeon).", "melt and quench of the insulator on the channel with PET-MAD, 10 runs (279 atoms): 1,308 to 8,307 s each on 16 vCPUs (AMD EPYC).", "r²SCAN relaxation of the stack in our DFT code, 10 runs (369 atoms): 418 to 796 s each on 16 vCPUs (AMD EPYC, Intel Xeon).", "melt, quench and vibrations of the glass with PET-MAD, on its energy's gradient, 6 runs (102 atoms): 2,949 to 3,103 s each on 4 vCPUs (AMD EPYC).", "r²SCAN relaxation of the glass in our DFT code, 6 runs (102 atoms): 189 to 676 s each on 16 vCPUs (AMD EPYC, Intel Xeon).", "levels of the glass in our DFT code, once with HSE06 and twice with dielectric-dependent PBE0, 6 runs (102 atoms): 336 to 571 s each on 16 vCPUs (AMD EPYC, Intel Xeon)."]}